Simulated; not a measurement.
{"formula": "AgCuAs2Se4", "space_group": "Fmm2", "property": "orbital make-up of the electronic states", "method": {"name": "r²SCAN+rVV10, with Löwdin's projections of the states", "program": "our DFT code", "known_error": "In our tests on 61 crystals, our DFT code and VASP agreed within 0.05 eV on a centre and 1 point on a share nine times in ten, but another choice of orbitals often changes a share by 10 to 60% of itself, and typically moves a centre by 0.1 eV, or by 0.3 for an early metal's d and 0.7 for a metal's p."}, "notes": ["Our DFT code projects the states on free atoms' orbitals, made orthogonal by Löwdin's method, and our own script averages over energy, so counts and shares are approximate.", "A shell's centre is the mean energy of the middle 80% of its filled states, over all its element's atoms, and its marks are the means around their 10% and 90% points. Its count includes its share of the bonds, so a formally empty shell has one too.", "Energies are from the Fermi level, and states are counted down to −12 eV, or −17 for As 4s, As 4p and Se 4p. A shell may have gaps between its marks, so its centre is a mean and needn't be a level. Weight in a distant band can pull a mark far out, and the centre too.", "Densities of states are of both spins, and are converged to about 5%, except beside narrow peaks and in dips. Those at the Fermi level are averaged over about 0.1 eV, so beside a steep edge they take in its tail.", "The rest of the states lies in shells that aren't named, such as most elements' outer s, or in no orbital, as between the atoms. Most metals' empty p shells aren't projected on, so their neighbours' counts and shares take in part of that weight.", "These states are calculated without spin–orbit coupling, which would split Se 4p.", "The remaining notes are on the crystal's structure and ground state.", "r²SCAN+rVV10 puts Cu's and Ag's filled d levels too high, so such a compound's gap is typically 0.6 to 1.1 eV too narrow, and can close."], "caution": "The crystal's structure or ground state is in some doubt; see the notes after the results.", "values": {"filled_shells": {"Ag 4d": {"electrons_per_atom": 9.8, "centre_eV": -3.84, "lower_mark_eV": -5.0, "upper_mark_eV": -2.4}, "Cu 3d": {"electrons_per_atom": 9.7, "centre_eV": -2.28, "lower_mark_eV": -3.6, "upper_mark_eV": -1.0}, "As 4s": {"electrons_per_atom": 1.9, "centre_eV": -11.02, "lower_mark_eV": -15.2, "upper_mark_eV": -4.0}, "As 4p": {"electrons_per_atom": 2.9, "centre_eV": null, "lower_mark_eV": null, "upper_mark_eV": -1.1}, "Se 4p": {"electrons_per_atom": 4.4, "centre_eV": -3.66, "lower_mark_eV": -6.8, "upper_mark_eV": -0.8}}, "states_at_the_fermi_level_per_eV_per_atom": 0.19, "mean_states_per_eV_per_atom_in_ranges_from_the_fermi_level": {"−1.5 to 0 eV": 0.57, "−0.3 to 0 eV": 0.36, "0 to 0.3 eV": 0.23, "0 to 1.5 eV": 0.33}, "shares_at_the_fermi_level_percent": {"Se 4p": 48, "As 4p": 25, "Cu 3d": 11, "Ag 4d": 7, "As 4s": 2, "the rest": 7}, "states_at_the_fermi_level_per_eV_per_atom_of_its_element": {"Ag 4d": 0.11, "Cu 3d": 0.16, "As 4s": 0.019, "As 4p": 0.19, "Se 4p": 0.18}}, "structure": {"cell": {"a": 7.817, "b": 10.579, "c": 7.977}, "sites": [["Ag", "4a", 0, 0, 0], ["Cu", "4a", 0, 0, 0.5183], ["As", "8b", 0.25, 0.25, 0.2434], ["Se", "8c", 0, 0.2274, 0.4441], ["Se", "8d", 0.2361, 0, 0.7164]], "relaxed_in": "r²SCAN+rVV10", "starting_structure": "a calculated one from the Alexandria database"}, "ground_state": {"method": "r²SCAN+rVV10", "program": "our DFT code", "energy_above_hull_meV_per_atom": 105, "magnetic_order": "none"}, "notes_on_the_results": {"notes": ["Part of As 4p lies far down, among the s bands, which pull its lower mark down to −11.0 eV, and can pull its centre too, which comes out at −4.55 eV, so neither is given as a value.", "Within 1.5 eV of the Fermi level the density of states, per eV and atom and averaged over about 0.1 eV, is highest (0.69) at −0.80 eV. Within 1.5 eV of the Fermi level it is lowest (0.15) at +0.05 eV.", "The remaining notes are on the crystal's structure and ground state.", "The crystal's relaxation moved far from the starting structure."]}, "run_times": {"this_property": ["Our DFT code, r²SCAN+rVV10 single point with density of states (8 atoms, 7×7×7 k-mesh, 13×13×13 k-mesh for the density of states): 41 s on 16 vCPUs (AMD EPYC)."]}}